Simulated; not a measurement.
{"property": "core-level binding energies and their shifts (XPS)", "surface": "hydroxylated MgO(111), with 13.1 bridging OH per nm²", "species": "SiH2Cl2 (dichlorosilane), adsorbed whole. Its Si is bonded to 1 O of the surface. It accepts 4 hydrogen bonds. Within the slab 1 Mg–O bond opened.", "structure_from": "r²SCAN+rVV10 in our DFT code relaxed it, after a search with a learned potential. It's the lowest structure found in which the adsorbate stays whole, but the search also met a lower product of a reaction. In that functional it lies at -0.84 eV from the clean slab and the free adsorbate.", "series": ["Core levels after adsorption of the chlorosilanes on hydroxylated MgO(111), with 13.1 bridging OH per nm², changing the number of Cl", "Core levels after adsorption of SiH2Cl2 on hydroxylated crystalline oxides, changing the oxide"], "slab": "The slab was cut from the bulk crystal, with 3 layers of Mg, of which the lowest is held. Both its outer planes are of OH. Here its cell has 26 H, 48 O, 36 Mg, Si and 2 Cl in all, on 0.91 nm², which makes 1.09 of the added species per nm².", "definition": "A binding energy is the energy that takes one electron out of that atom's core shell, with the other electrons relaxed and the nuclei held, as in the main line of an X-ray photoelectron spectrum (XPS). It counts from the clean face's vacuum level, with the substrate's own lines held where they are on the clean face, as spectra are aligned in practice. A measured spectrum counts from the sample's Fermi level, and so lies several eV lower, so it's the distances between the lines here, the substrate's included, that compare with one. A shift is this line less the other, so that a positive one is a higher binding energy. Its initial-state part is the change in the depth of the shell's Kohn–Sham level without a hole, and its final-state part is the rest, which is negative where the hole is better screened. Satellites, multiplets and vibrations are left out.", "method": "Plane-wave PAW DFT in VASP 6.6.1, in r²SCAN, HSE06 and PBEsol, all on that one structure, with a cutoff of 450 eV, real-space projectors, Gaussian smearing of 0.05 eV, the Γ point, and the Coulomb kernel cut off across the vacuum. The PAW files are H, O, Mg_GW, Si_GW and Cl_GW. Each energy is the difference of two self-consistent total energies, with and without the hole (ΔSCF). The hole is spherical and has no spin, and the rest of the core is frozen. The runs have no spin. The electron leaves the slab. Our own classical correction turns the thin slab, with a hole in every cell, into a thick solid with one hole. It treats the hole as a charge in a layered dielectric (after Komsa and Pasquarello, Phys. Rev. Lett. 110, 095505, 2013), whose permittivity is the slab's own answer to a field in r²SCAN. With a hole the bands' fillings are held, with few or no empty bands, so VASP's warnings of too few bands and of their order are expected. The energy is minimised until a step gains under 3 meV, or for at most 16 steps (twice, if those still gain over 30), in PBEsol from the ground state's orbitals, and then in each other functional from the last one's. That aims at the state which grows out of the ground state, though where the hole pulls an empty level down, electrons can drift into it. Charges are Bader's, from critic2, and count the hole's own. They're only a rough guide to a shift, since a hole makes its atom's basin swell, and the border between two atoms of one element moves easily. So a species' gain of Bader electrons overstates what the hole draws from the slab, most of all where its atom is bonded to the surface. A bond here is a distance within about 0.4 Å of the sum of two covalent radii.", "scale": "The calculation gives only differences, so each functional is made to match one measured line of each element, which no shift depends on: Si 2p3/2 at 107.1 eV in SiH4 gas (our estimate from the 107.3 eV that Ozaki et al., 2016 give for Si 2p, which we take for the doublet's centre); Cl 2p3/2 at 207.39 eV in HCl gas (as given by Beach, 1985); O 1s at 539.9 eV in H2O gas (as given by Ozaki et al., 2016); Mg 2p3/2 at 49.5 eV from the Fermi level in magnesium (as given by the X-Ray Data Booklet), with HSE06 made to match r²SCAN on MgCp2 gas instead. ", "known_errors": "Our lab check was on OH, water and small molecules on oxides, half of them on TiO₂. r²SCAN missed 14 measured shifts between two lines of one element in one sample by 0.30 eV on average, or 11% of their mean size (HSE06 by 0.31 eV and PBEsol by 0.29 eV), and by 1.1 at most, and had the right sign in 14 of the 14 of 0.2 eV or more. It missed 4 distances between lines of unlike elements by 0.34 eV on average, or 0.16% (HSE06 by 0.26 eV and PBEsol by 0.53 eV), and by 0.5 at most. That met our own marks. It had no case like this one, with such a species on this sort of substrate, so these values' errors may be larger. The scale of Mg is set in a metallic crystal, and carries over to other materials less well. On such scales r²SCAN's binding energies of gases were off from measurements by -0.1 to +0.1 eV for Sn, -1.2 to -0.3 eV for Ti, -1.1 to -0.3 eV for Cr, +0.3 to +0.4 eV for Fe and +0.2 to +0.9 eV for Co (at most 0.3%), and no other element was tested. A distance between such a line and another element's has that error too, and shifts between like compounds should be surer. On the molecules by which we chose the PAW files, r²SCAN's shifts differed on average from those of all-electron PySCF, whose whole core relaxes, by 0.18 eV for Si (7%; 6 molecules; 0.11 eV in the final-state part alone), 0.09 eV for Cl (3%; 7 molecules; 0.03 eV in the final-state part alone), 0.03 eV for O (2%; 8 molecules; 0.05 eV in the final-state part alone) and 0.29 eV for Mg (12%; 4 molecules; 0.07 eV in the final-state part alone). In tests on a few insulators and semiconductors, a line moved by 0.03 eV on average and 0.16 at most with the holes twice as far apart, at the same coverage (21 holes, in PBEsol); by 0.03 eV on average and 0.10 at most with a thicker slab (9 holes, in PBEsol); by 0.01 eV on average and 0.08 at most with a finer k-mesh (15 holes, in PBEsol); by 0.03 eV on average and 0.13 at most with a cutoff of 600 eV and exact projectors (9 holes, in r²SCAN). Between our thin slabs of one compound, the distance of the substrate's own lines from each other varies by up to about 0.4 eV (0.7 in SrTiO₃). No shift of a surface species from a free molecule was checked against measurements, and such a one also has the error of the face's vacuum level. The lines are for this coverage, and include the field of the species in the other cells. In three PBEsol tests outside metals, a quarter of the coverage moved a line by 0.14 to 0.37 eV, or 14 to 27% of the species' change to the vacuum level. A line also depends on its structure: bonds 0.02 Å shorter moved one molecule's Hf 4f by 0.22 eV.", "substrate": {"about": "Its own lines are of a hole on one atom near the clean slab's middle, which is only 3 Å under its outermost atoms, moved by their initial-state shifts to the mean of that element's atoms there.", "binding_energy_eV": {"Mg 2p3/2": {"r²SCAN": 51.51, "HSE06": 51.55, "PBEsol": 51.35}, "O 1s": {"r²SCAN": 532.23, "HSE06": 532.09, "PBEsol": 532.36}}, "electronic_permittivity_in_the_slab's_middle_in_r²SCAN": 2.9, "change_of_the_vacuum_level_from_the_clean_face's_in_r²SCAN_eV": 2.77}, "lines": [{"line": "Si 2p3/2", "atom": "Si1", "which_is": "Si in SiH2Cl2, bonded to 2 H and 2 Cl, and to O of the surface", "atoms_like_it_with_itself": 1, "bond_lengths_ang": {"H": [1.47, 1.47], "Cl": [2.25, 2.39], "surface O": [1.7]}, "height_over_the_clean_face's_outermost_heavy_atom_ang": 2.4, "binding_energy_eV": {"r²SCAN": 104.91, "HSE06": 104.94, "PBEsol": 104.79}, "shifts": [{"from": "free SiH2Cl2's Si bonded to 2 H and 2 Cl", "eV": {"r²SCAN": -3.93, "HSE06": -3.95, "PBEsol": -3.95}, "initial-state_part_in_r²SCAN_eV": -2.9, "final-state_part_in_r²SCAN_eV": -1.03}], "in_r²SCAN": {"bader_charge_without_and_with_the_hole_e": [2.79, 2.17], "species'_gain_of_bader_electrons_with_the_hole": 0.26, "correction_for_the_hole's_images_already_included_eV": 3.48}}, {"line": "Cl 2p3/2", "atom": "Cl2", "which_is": "Cl in SiH2Cl2, bonded to Si", "atoms_like_it_with_itself": 1, "bond_lengths_ang": {"Si": [2.39]}, "hydrogen_bonds": ["accepted from O, 2.26 Å from the H", "accepted from O, 2.20 Å from the H"], "height_over_the_clean_face's_outermost_heavy_atom_ang": 2.7, "binding_energy_eV": {"r²SCAN": 201.04, "HSE06": 200.95, "PBEsol": 201.15}, "shifts": [{"from": "free SiH2Cl2's Cl bonded to Si", "eV": {"r²SCAN": -5.42, "HSE06": -5.48, "PBEsol": -5.31}, "initial-state_part_in_r²SCAN_eV": -4.09, "final-state_part_in_r²SCAN_eV": -1.33}], "in_r²SCAN": {"bader_charge_without_and_with_the_hole_e": [-0.77, 0.01], "species'_gain_of_bader_electrons_with_the_hole": 0.13, "correction_for_the_hole's_images_already_included_eV": 3.51}}, {"line": "Cl 2p3/2", "atom": "Cl3", "which_is": "Cl in SiH2Cl2, bonded to Si", "atoms_like_it_with_itself": 1, "bond_lengths_ang": {"Si": [2.25]}, "hydrogen_bonds": ["accepted from O, 2.28 Å from the H", "accepted from O, 2.21 Å from the H"], "height_over_the_clean_face's_outermost_heavy_atom_ang": 2.7, "binding_energy_eV": {"r²SCAN": 201.56, "HSE06": 201.49, "PBEsol": 201.64}, "shifts": [{"from": "free SiH2Cl2's Cl bonded to Si", "eV": {"r²SCAN": -4.89, "HSE06": -4.95, "PBEsol": -4.81}, "initial-state_part_in_r²SCAN_eV": -3.66, "final-state_part_in_r²SCAN_eV": -1.23}], "in_r²SCAN": {"bader_charge_without_and_with_the_hole_e": [-0.77, 0.0], "species'_gain_of_bader_electrons_with_the_hole": 0.13, "correction_for_the_hole's_images_already_included_eV": 3.51}}, {"line": "O 1s", "atom": "O4", "which_is": "surface O bonded to H and Mg, and to Si of the species", "atoms_like_it_with_itself": 1, "bond_lengths_ang": {"H": [1.0], "Mg": [2.43], "species Si": [1.7]}, "hydrogen_bonds": ["donated to O, 1.76 Å from the H"], "height_over_the_clean_face's_outermost_heavy_atom_ang": 0.7, "binding_energy_eV": {"r²SCAN": 535.46, "HSE06": 535.36, "PBEsol": 535.38}, "shifts": [{"from": "the substrate's own line", "eV": {"r²SCAN": 3.23, "HSE06": 3.28, "PBEsol": 3.02}, "initial-state_part_in_r²SCAN_eV": 2.85, "final-state_part_in_r²SCAN_eV": 0.38}], "in_r²SCAN": {"bader_charge_without_and_with_the_hole_e": [-1.55, -0.94], "correction_for_the_hole's_images_already_included_eV": 3.29}}, {"line": "Mg 2p3/2", "atom": "Mg5", "which_is": "surface Mg bonded to 5 O", "atoms_like_it_with_itself": 1, "bond_lengths_ang": {"O": [1.96, 1.98, 2.03, 2.07, 2.07]}, "height_over_the_clean_face's_outermost_heavy_atom_ang": -1.1, "binding_energy_eV": {"r²SCAN": 51.89, "HSE06": 51.95, "PBEsol": 51.71}, "shifts": [{"from": "the substrate's own line", "eV": {"r²SCAN": 0.37, "HSE06": 0.39, "PBEsol": 0.36}, "initial-state_part_in_r²SCAN_eV": 0.23, "final-state_part_in_r²SCAN_eV": 0.14}], "in_r²SCAN": {"bader_charge_without_and_with_the_hole_e": [1.67, 2.29], "correction_for_the_hole's_images_already_included_eV": 3.06}}], "agreement_of_the_functionals": {"shifts_whose_sign_they_agree_on": 5, "shifts_whose_sign_they_disagree_on": 0, "their_mean_span": "0.12 eV, or 3% of the shifts' mean size"}, "clean_face's_top_atoms'_binding_energies_in_r²SCAN_eV": ["O bonded to H and 3 Mg, 0.0 Å deep: 534.41", "Mg bonded to 6 O, 1.1 Å deep: 51.65", "O bonded to 6 Mg, 2.3 Å deep: 532.23"], "structure": {"about": "In Å, with z along the outward normal. The atoms with lines are numbered, and the rest of the species and the slab's nearest atoms follow.", "cell_ang": [[10.276, 0.0, 0.0], [-5.138, 8.899, 0.0], [0.0, 0.0, 22.0]], "atoms": ["Si1 0.00 0.00 0.00", "Cl2 1.16 -2.06 0.34", "Cl3 -1.13 1.92 0.32", "O4 0.31 0.08 -1.67", "Mg5 -1.77 0.08 -3.49", "H 1.10 0.56 0.80", "H -1.21 -0.77 0.33", "H 1.24 -0.26 -1.78", "O -2.52 1.54 -2.41", "O -2.51 -1.37 -2.38", "O -3.42 0.08 -4.67", "O -0.84 -1.38 -4.64", "O -0.82 1.53 -4.63", "H 0.18 -2.80 -1.48", "H -2.41 1.61 -1.46", "H -2.49 -1.34 -1.43", "H 2.47 -1.68 -1.46", "H -0.11 2.94 -1.45", "Mg 0.89 1.63 -3.45", "Mg 0.88 -1.51 -3.56", "O 2.49 -1.34 -2.37", "H 2.58 1.67 -1.43", "O 2.57 1.56 -2.38", "Mg -2.57 1.57 -5.87", "Mg -4.26 -1.40 -3.40", "Mg -4.26 1.57 -3.41", "Mg -2.57 -1.41 -5.87", "Mg 0.01 0.09 -5.87", "Mg -1.71 3.06 -3.42", "Mg -1.70 -2.89 -3.40", "O 0.01 3.04 -2.40"]}, "run_times": ["the ground state of a slab in VASP, in PBEsol and then r²SCAN and then HSE06, with its answer to a field (113 atoms): 456 s on 16 vCPUs (Intel Xeon).", "a core hole of a slab in VASP, in PBEsol and then r²SCAN and then HSE06, 5 runs (113 atoms): 257 to 344 s each on 16 vCPUs (AMD EPYC, Intel Xeon)."]}